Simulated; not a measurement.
{"formula": "Na3LaAc2Te6", "space_group": "C2/m", "property": "relaxed structure and formation energy", "method": {"name": "r²SCAN+rVV10", "program": "dft", "known_error": "On compounds with a large volume per atom in our tests, it missed measured formation enthalpies by 0.06 eV per atom and volumes by 1.7% on average."}, "notes": ["A learned potential took the relaxation's first steps, and DFT finished it. No distortion of lower symmetry was looked for, except any that an order of spins or orbitals brings, so the crystal may be unstable against one.", "The values with spin–orbit coupling rest on a further run, with no atom moved. All the others leave it out.", "The hull is built from a list of measured and predicted phases of these elements, in the same method. Most of those were relaxed by a learned potential and then loosely by DFT, which in a few left the potential's cell as it was.", "A label such as Na1 counts that element's sites, in the structure's order.", "The formation energy is relative to bcc Na, double hcp La, fcc Ac and trigonal Te.", "Our list of phases has no other structure of this formula, so none was compared.", "Actinium has no stable isotope, so this crystal is radioactive.", "The gap in r²SCAN+rVV10 is typically 20 to 30% too narrow, by our tests.", "With spin–orbit coupling a gap in r²SCAN+rVV10 is usually too narrow, so it needn't be nearer the real one than the gap without."], "structure": {"cell": {"a": 20.124, "b": 4.707, "c": 9.2, "beta": 101.36}, "sites": [["Na", "2a", 0, 0, 0], ["Na", "4i", 0.3331, 0, 0.6661], ["La", "2c", 0, 0, 0.5], ["Ac", "4i", 0.3342, 0, 0.1686], ["Te", "4i", 0.1644, 0, 0.5776], ["Te", "4i", 0.1656, 0, 0.0861], ["Te", "4i", 0.4984, 0, 0.7428]], "relaxed_in": "r²SCAN+rVV10", "before_relaxation": {"source": "a calculated one from the Alexandria database", "space_group": "C2/m", "cell": {"a": 20.354, "b": 4.74, "c": 9.312, "beta": 101.76}, "sites": [["Na", "2a", 0, 0, 0], ["Na", "4i", 0.3334, 0, 0.6667], ["La", "2c", 0, 0, 0.5], ["Ac", "4i", 0.3341, 0, 0.1689], ["Te", "4i", 0.1635, 0, 0.5797], ["Te", "4i", 0.1664, 0, 0.0833], ["Te", "4i", 0.4995, 0, 0.7403]]}}, "values": {"formation_energy_eV_per_atom": -1.647, "energy_above_hull_meV_per_atom": 2, "cohesive_energy_eV_per_atom": 4.17, "band_gap_eV": 1.87, "gap_is_direct": false, "least_direct_gap_eV": 2.0, "density_g_per_cm3": 5.55, "volume_Å3_per_atom": 35.6, "magnetic_order": "none", "formation_energy_with_spin_orbit_eV_per_atom": -1.641, "band_gap_with_spin_orbit_eV": 1.66, "least_direct_gap_with_spin_orbit_eV": 1.81, "dimensions_of_bonding": 3, "is_polar": false, "nearest_neighbours_Å": {"La–Te": 3.24, "Na–Te": 3.26, "Ac–Te": 3.31}, "neighbours": {"Na1": "6 Te (2 at 3.27 and 4 at 3.33 Å) [NaTe₆ octahedron]", "Na2": "6 Te (3 at 3.26, 2 at 3.27 and 1 at 3.33 Å) [NaTe₆ octahedron]", "La": "6 Te (2 at 3.24 and 4 at 3.25 Å) [LaTe₆ octahedron]", "Ac": "6 Te (3 at 3.31, 2 at 3.32 and 1 at 3.33 Å) [AcTe₆ octahedron]", "Te1": "1 La at 3.24 Å, 3 Na (2 at 3.26 and 1 at 3.33 Å) and 2 Ac at 3.31 Å", "Te2": "3 Na at 3.27 Å and 3 Ac (2 at 3.32 and 1 at 3.33 Å)", "Te3": "2 La at 3.25 Å, 3 Na (1 at 3.26 and 2 at 3.33 Å) and 1 Ac at 3.31 Å"}, "lowest_mixture_of_other_formulas": [{"formula": "NaAcTe2", "space_group": "R-3m", "share_of_atoms": 0.667, "formation_energy_eV_per_atom": -1.651, "structure_is_by_analogy": true}, {"formula": "NaLaTe2", "space_group": "R-3m", "share_of_atoms": 0.333, "formation_energy_eV_per_atom": -1.645, "structure_is_by_analogy": true}], "energy_above_that_mixture_meV_per_atom": 2}, "notes_on_the_results": {"notes": ["Through its 6 Te, Na1 shares edges with 6 Na, 2 La and 4 Ac, and corners with 4 La and 2 Ac. Through its 6 Te, Na2 shares edges with 6 Na, 2 La and 4 Ac, and corners with 1 La and 5 Ac. Through its 6 Te, La shares edges with 6 Na, 2 La and 4 Ac, and corners with 6 Na. Through its 6 Te, Ac shares edges with 6 Na, 2 La and 4 Ac, and corners with 6 Na.", "No moments survive from a start with parallel spins.", "The band gap is indirect, from a point near k = (0.04, 0.09, 0.02) to the zone-boundary point k = (0.5, 0.5, 0). The least direct gap lies at a point near k = (0.44, 0, 0.06). Here k is in the reciprocal axes of the conventional cell."]}, "run_times": {"relaxation_and_ground_state": ["The learned potential PET-MAD, first guess at the structure, which DFT may not use (12 atoms): 10 s on 4 vCPUs (Intel Xeon).", "r²SCAN+rVV10 single point, 2 runs (12 atoms, 25 k-points): 57 s and 2.2 min (spin-polarised) on 4 vCPUs (Intel Xeon).", "r²SCAN+rVV10 relaxation, 2 runs (12 atoms): 50 s (96 k-points, 2 steps) and 2.5 min (25 k-points, 10 steps) on 16 vCPUs (Intel Xeon).", "r²SCAN+rVV10 single point with band energies, 4 runs (12 atoms, 25 k-points): from 21 s (bands at 25 k-points) to 30 s (bands at 34 k-points) on 16 vCPUs (Intel Xeon), summing to 1.8 min.", "r²SCAN+rVV10+SOC single point with band energies, 2 runs (12 atoms, 25 k-points): 1.8 min (bands at 13 k-points) and 23 min (with a search for the band edges over many further k-points) on 16 vCPUs (Intel Xeon).", "Together these used 8.1 vCPU-hours."]}}